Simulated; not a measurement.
{"formula": "CaCu2In4", "space_group": "Pnma", "property": "relaxed structure and formation energy", "method": {"name": "r²SCAN", "program": "dft", "known_error": "On alloys and other crystals with few anions or none in our tests, it missed measured formation enthalpies by 0.05 eV per atom and volumes by 1.5% on average. Its competing phases and elements may have used any of our builds. Put on one zero, their energies agreed within 0.13 meV per atom in nine of ten, but about one magnetic run in fifty ended in another state."}, "notes": ["A learned potential took the relaxation's first steps, and DFT finished it. No distortion of lower symmetry was looked for, except any that an order of spins or orbitals brings, so the crystal may be unstable against one.", "The hull is built from a list of measured and predicted phases of these elements, in the same method. Most of those were relaxed by a learned potential and then loosely by DFT, which in a few left the potential's cell as it was.", "In our tests the cohesive energies of 22 transition metals missed by 0.4 eV per atom on average, and a compound carries its elements' errors in proportion.", "The states at the Fermi level are averaged over about 0.1 eV.", "A label such as Cu1 counts that element's sites, in the structure's order.", "The formation energy is relative to fcc Ca, fcc Cu and tetragonal In.", "Our list of phases has no other structure of this formula, so none was compared."], "structure": {"cell": {"a": 17.86, "b": 4.436, "c": 7.425}, "sites": [["Ca", "4c", 0.1445, 0.25, 0.049], ["Cu", "4c", 0.2179, 0.25, 0.5522], ["Cu", "4c", 0.4595, 0.25, 0.7506], ["In", "4c", 0.0649, 0.25, 0.4858], ["In", "4c", 0.309, 0.25, 0.2529], ["In", "4c", 0.3142, 0.25, 0.8506], ["In", "4c", 0.4677, 0.25, 0.3699]], "relaxed_in": "r²SCAN", "before_relaxation": {"source": "a calculated one from the Alexandria database", "space_group": "Pnma", "cell": {"a": 18.374, "b": 4.514, "c": 7.361}, "sites": [["Ca", "4c", 0.1425, 0.25, 0.0391], ["Cu", "4c", 0.2193, 0.25, 0.5444], ["Cu", "4c", 0.4577, 0.25, 0.747], ["In", "4c", 0.0686, 0.25, 0.5007], ["In", "4c", 0.3076, 0.25, 0.2453], ["In", "4c", 0.3138, 0.25, 0.8386], ["In", "4c", 0.4676, 0.25, 0.3569]]}}, "values": {"formation_energy_eV_per_atom": -0.258, "energy_above_hull_meV_per_atom": 31, "cohesive_energy_eV_per_atom": 3.04, "band_gap_eV": 0.0, "states_at_fermi_level_per_eV_per_atom": 0.31, "unenhanced_sommerfeld_coefficient_mJ_per_K2_per_mol_of_atoms": 0.73, "density_g_per_cm3": 7.07, "volume_Å3_per_atom": 21.01, "magnetic_order": "none", "dimensions_of_bonding": 3, "is_polar": false, "nearest_neighbours_Å": {"Cu–In": 2.7, "Ca–In": 3.21}, "neighbours": {"Ca": "10 In at 3.21 to 3.54 Å and 4 Cu (2 at 3.26 and 2 at 3.31 Å)", "Cu1 and Cu2": "7 In at 2.70 to 2.86 Å and 2 Ca at 3.26 to 3.31 Å", "In1": "4 Cu (1 at 2.72, 1 at 2.78 and 2 at 2.86 Å), 5 In (1 at 3.16, 2 at 3.22 and 2 at 3.25 Å) and 1 Ca at 3.54 Å", "In2": "3 Cu (2 at 2.72 and 1 at 2.75 Å), 4 In (1 at 2.96, 1 at 2.99 and 2 at 3.21 Å) and 3 Ca (2 at 3.23 and 1 at 3.31 Å)", "In3": "4 Cu (1 at 2.70, 2 at 2.74 and 1 at 2.81 Å), 5 In (1 at 2.99, 2 at 3.21 and 2 at 3.25 Å) and 3 Ca (2 at 3.24 and 1 at 3.37 Å)", "In4": "3 Cu (2 at 2.72 and 1 at 2.83 Å), 4 In (1 at 2.96 and 3 at 3.16 Å) and 3 Ca (1 at 3.21 and 2 at 3.27 Å)"}, "lowest_mixture_of_other_formulas": [{"formula": "CuIn", "space_group": "P6/mmm", "share_of_atoms": 0.571, "formation_energy_eV_per_atom": -0.061, "structure_is_from": "Alexandria"}, {"formula": "CaIn2", "space_group": "P6_3/mmc", "share_of_atoms": 0.429, "formation_energy_eV_per_atom": -0.594, "structure_is_from": "the Materials Project"}], "energy_above_that_mixture_meV_per_atom": 31}, "notes_on_the_results": {"notes": ["No moments survive from a start with parallel spins."]}, "run_times": {"relaxation_and_ground_state": ["The learned potential PET-MAD, first guess at the structure, which DFT may not use (28 atoms): 16 s on 4 vCPUs (AMD EPYC).", "r²SCAN single point (28 atoms, 16 k-points, spin-polarised): 46 s on 4 vCPUs (Intel Xeon).", "r²SCAN single point, 3 runs (28 atoms): from 14 s (56 k-points, light settings) to 27 s (160 k-points) on 16 vCPUs (Intel Xeon), summing to 62 s.", "r²SCAN relaxation (28 atoms, 80 k-points, 6 steps): 36 s on 16 vCPUs (Intel Xeon).", "r²SCAN single point with band energies (28 atoms, 84 k-points, bands at 108 k-points): 56 s on 16 vCPUs (Intel Xeon).", "Together these used 45 vCPU-minutes."]}}